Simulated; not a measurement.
{"formula": "TiAu5Zn4", "space_group": "Pmmm", "property": "electric field gradients and quadrupole couplings", "method": {"name": "r²SCAN", "program": "dft", "known_error": "In our tests on 74 crystals, none a known magnet or with a U, 83 quadrupole couplings lay typically 10% from the measured ones, but small ones can be far off, and in four salts with nearly degenerate d orbitals Fe's Mössbauer splittings were mostly 1.6 to 3 times too large."}, "notes": ["Spin–orbit coupling is left out, which can move the gradients at and beside Au. In our tests it moved some heavy elements' by next to nothing, and Bi's in Bi₂Se₃ by over half.", "The gradients are those of the magnetic state, whose order, uneven filling of the orbitals or slight distortion can give a site a gradient or an asymmetry that the structure's symmetry forbids. An NQR line leaves out the hyperfine field of that order, which would split it.", "The remaining notes are on the crystal's structure and ground state.", "r²SCAN can give a metal moments that are too large, or that the real one lacks, and can choose the wrong order."], "caution": "Some of these results are doubtful; see the notes after them.", "structure": {"cell": {"a": 3.081, "b": 6.224, "c": 16.576}, "sites": [["Ti", "2m", 0, 0.2279, 0], ["Au", "1d", 0.5, 0, 0.5], ["Au", "1h", 0.5, 0.5, 0.5], ["Au", "2s", 0.5, 0, 0.1139], ["Au", "2s", 0.5, 0, 0.2989], ["Au", "2t", 0.5, 0.5, 0.0993], ["Au", "2t", 0.5, 0.5, 0.309], ["Zn", "4u", 0, 0.2429, 0.4018], ["Zn", "4u", 0, 0.2669, 0.2047]], "relaxed_in": "r²SCAN", "starting_structure": "a calculated one from the Alexandria database"}, "values": {"sites": null}, "ground_state": {"method": "r²SCAN", "program": "dft", "energy_above_hull_meV_per_atom": 15, "magnetic_order": "antiferromagnetic", "kind_of_order_is_decided_in_this_method": false}, "notes_on_the_results": {"notes": ["The gradients are for atoms at rest. Vzz is the tensor's principal value of largest size, in 10²¹ V/m², and η its asymmetry. C_Q is the size of eQVzz/h, for ¹⁹⁷Au, which has spin 3/2 and Q = +547 mb (Stone, IAEA, INDC(NDS)-0833, 2021). A site's number counts its element's sites in the structure's order. None is given as a value, since a gradient at Au didn't settle.", "At Au1, Vzz = +5.84 along c and η = 0.33, so ¹⁹⁷Au has C_Q = 77.3 MHz and its NQR line at 39.3 MHz. A coarser mesh of k-points changes it by 15%.", "The gradient at Au2 didn't settle, since its Vzz of about +2.12 changes by 1.53 on a coarser mesh of k-points.", "At Au3, Vzz = −7.42 along c and η = 0.05, so ¹⁹⁷Au has C_Q = 98.2 MHz and its NQR line at 49.1 MHz. A coarser mesh of k-points changes it by 9%.", "The gradient at Au4 didn't settle, since its Vzz of about −2.05 changes by 1.10 on a coarser mesh of k-points.", "At Au5, Vzz = −2.59 along a and η = 0.07, so ¹⁹⁷Au has C_Q = 34.3 MHz and its NQR line at 17.1 MHz. A coarser mesh of k-points changes it by 9%.", "The gradient at Au6 didn't settle, since its Vzz of about −3.15 changes by 1.16 on a coarser mesh of k-points.", "By Löwdin's projections, Au1's d orbitals hold 9.79 electrons, and dxy + dx²−y² − (dxz + dyz)/2 − dz² is 0.00, with z along the axis of Vzz; Au3's d orbitals hold 9.67 electrons, and dxy + dx²−y² − (dxz + dyz)/2 − dz² is +0.02, with z along the axis of Vzz; Au5's d orbitals hold 9.68 electrons, and dxy + dx²−y² − (dxz + dyz)/2 − dz² is −0.01, with z along the axis of Vzz. These counts move charge from anions to cations, so they compare only between sites with like neighbours, and to about 0.03 electron. A positive imbalance makes Vzz more positive, but uneven p orbitals, which aren't counted, often outweigh it.", "Vzz at other sites: Ti +2.08, Zn1 −0.47 (with η = 0.93, so of unsure sign), Zn2 −0.51.", "At another element's site that isn't called unsure, a coarser mesh of k-points may change the gradient by up to a quarter, or by 0.04 × 10²¹ V/m² where it is small.", "The remaining notes are on the crystal's structure and ground state.", "The crystal's relaxation began in space group P4/mmm with 10 atoms in the primitive cell, and didn't keep that symmetry.", "The magnetic order is undecided, since the lowest states are too close to rank with confidence.", "Against the structure on which the magnetic orders were first compared, the lowest one's relaxation shifts atoms by up to 0.14 Å."]}, "run_times": {"this_property": ["r²SCAN single point with electric field gradients (40 atoms, 198 k-points, spin-polarised, 800 eV cutoff): 4.7 min on 32 vCPUs (AMD EPYC).", "r²SCAN single point with electric field gradients (40 atoms, 96 k-points, spin-polarised, 800 eV cutoff): 6.3 min on 16 vCPUs (AMD EPYC).", "r²SCAN single point (40 atoms, 128 k-points, spin-polarised): 2.2 min on 16 vCPUs (AMD EPYC).", "Together these used 4.8 vCPU-hours."]}}